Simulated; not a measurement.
{"formula": "VWMn2", "space_group": "P4/mmm", "property": "optical response and colour of a metal", "method": {"name": "r²SCAN", "program": "dft", "known_error": "In our tests on 21 metals, its reflectance near 633 nm missed the measured one by 4 percentage points in the median, but by 19 to 28 in copper, TiN and AuAl₂, and in an earlier test by 38 in VN."}, "notes": ["The spectrum is that of independent particles, without local fields or spin–orbit coupling. The free electrons' damping isn't calculated, but taken as 0.1 eV. The transitions between bands are smeared by 0.1 eV, and their lifetimes, which would smooth peaks and dips, are left out.", "A reflectance is a flat surface's at normal incidence, and the colour is that of its mirror reflection in daylight. They and ε are means over polarisations. The film is free-standing and has that mean ε, and the sunlight is AM1.5G. The sphere is far smaller than the wavelength, and a value for a range is a mean over photon energy. The dip is the lowest clear local minimum from 390 to 750 nm, and its place is only rough.", "These are the figures of the magnetic order that is given, and can change much with that order. The plasma energy and colour can be far off if the moments are false.", "The lowest plasmon is taken as the first energy at which ε₁ rises through zero with an ε₂ under 2, or under 5 if that zero is sharp. The strongest peak of energy loss can lie far higher. Over 8 eV ε₁ often grazes zero, so the plasmon can be many eV wide, and another zero could have counted. Its energy hasn't been tested against measurement.", "The remaining notes are on the crystal's structure and ground state.", "r²SCAN can give a metal moments that are too large, or that the real one lacks, and can choose the wrong order."], "values": {"unscreened_plasma_energy_of_free_electrons_eV": 5.31, "least_unscreened_plasma_energy_over_polarisations_eV": 4.92, "polarisation_of_plasmon_and_onset": "across c", "lowest_plasmon_eV": 16.77, "interband_onset_eV": null, "reflectance_percent": {"450 nm": 48, "550 nm": 48, "633 nm": 49, "650 nm": 50}, "permittivity_at_633_nm": {"ε1": 4.3, "ε2": 19}, "dip_in_reflectance": {"wavelength_nm": 530, "reflectance_percent": 48}, "interband_ε2": {"0.5 eV": 39, "0.75 eV": 31, "1 eV": 36, "1.25 eV": 31, "1.5 eV": 25, "2 eV": 19, "3 eV": 22, "5 eV": 14}, "colour_CIELAB": {"L*": 75, "a*": 1, "b*": 0, "C*": 1}, "sunlight_absorbed_by_an_opaque_piece_percent": 42, "daylight_through_a_10_nm_film_percent": 24, "width_of_hyperbolic_range_eV": 0.0, "absorption_of_a_small_sphere_in_water_um2_per_um3": {"400 to 700 nm": 10, "700 to 1350 nm": 5.2}, "mean_interband_ε2_from_800_to_2500_nm": 32}, "structure": {"cell": {"a": 2.957, "c": 6.141}, "sites": [["V", "1a", 0, 0, 0], ["W", "1b", 0, 0, 0.5], ["Mn", "2h", 0.5, 0.5, 0.2402]], "relaxed_in": "r²SCAN", "starting_structure": "a calculated one from the Alexandria database"}, "ground_state": {"method": "r²SCAN", "program": "dft", "energy_above_hull_meV_per_atom": 157, "magnetic_order": "ferrimagnetic"}, "notes_on_the_results": {"notes": ["The free electrons' plasma energy is 5.31 eV (5.5 across c and 4.9 along c). The plasmon is given for light polarised across c, where the crystal conducts best. That polarisation's ε₁ first rises through zero at 1.76 eV, but with an ε₂ of 18 that is too damped to count as a plasmon. The lowest zero that is sharp, or has little loss, is the plasmon at 16.77 eV.", "Up to 8 eV, the mean ε₂ of the transitions between bands has a local peak of 29 at 3.4 eV. For light polarised across c, the ε₂ of the transitions between bands is already over 1 at 0.3 eV, the lowest energy that is looked at, so no onset is given. A clear window, in which it stays under 1 just above the plasmon, is looked for only where the plasmon lies under 5 eV.", "The absorption of a small sphere of it in water has no strong, clear peak between 0.5 and 5 eV, but rises to 39 μm² per μm³ by 5 eV. The sphere's plasmon needs ε₁ near −3.5 and a small ε₂.", "From 1.05 eV to 1.76 eV, ε₁ is negative for one polarisation and positive for another, and that is the widest of several such stretches. But to count as hyperbolic it has to be larger in size than ε₂ in both, and no such range is 0.05 eV wide. Within that stretch it comes nearest at 1.44 eV, where ε is −7.5 + 26i across c and 5.1 + 29i along c."]}, "run_times": {"this_property": ["r²SCAN single point with independent-particle optics (4 atoms, 3,872 k-points, 968-point k-mesh for the optics, 69 bands, k·p interpolation between the k-points, spin-polarised): 1.7 min on 4 vCPUs (Intel Xeon)."]}}